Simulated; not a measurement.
{"formula": "Ti5N2", "space_group": "C2/c", "property": "electric field gradients and quadrupole couplings", "method": {"name": "r²SCAN", "program": "dft", "known_error": "In our tests on 74 crystals, 83 quadrupole couplings of various elements lay typically 10% from the measured ones, and within 25% four times in five, though small ones can be far off."}, "notes": ["The gradients are for atoms at rest. Vzz is the tensor's principal value of largest size. A coupling is the size of eQVzz/h, for the isotope's tabulated quadrupole moment Q (Stone, IAEA, INDC(NDS)-0833, 2021). A site's number counts its element's sites in the structure's order."], "caution": "Some of these results are doubtful; see the notes after them.", "values": {"sites": {"Ti1": {"Vzz_1e21_V_per_m2": -3.66, "asymmetry": 0.05, "isotope": "49Ti", "quadrupole_coupling_size_MHz": 21.9, "highest_NQR_line_MHz": 4.69}, "Ti2": {"Vzz_1e21_V_per_m2": -6.38, "asymmetry": 0.62, "isotope": "49Ti", "quadrupole_coupling_size_MHz": 38.1, "highest_NQR_line_MHz": 7.84}, "Ti3": {"Vzz_1e21_V_per_m2": -5.2, "asymmetry": 0.98, "isotope": "49Ti", "quadrupole_coupling_size_MHz": 31.1, "highest_NQR_line_MHz": 5.97}, "N": {"Vzz_1e21_V_per_m2": 0.68, "asymmetry": 0.42, "Vzz_axis": "towards a neighbouring Ti", "isotope": "14N", "quadrupole_coupling_size_MHz": 0.334, "highest_NQR_line_MHz": 0.286}}}, "structure": {"cell": {"a": 13.258, "b": 4.987, "c": 5.729, "beta": 104.01}, "sites": [["Ti", "4e", 0, 0.0706, 0.25], ["Ti", "8f", 0.1016, 0.4411, 0.9805], ["Ti", "8f", 0.2062, 0.0654, 0.6342], ["N", "8f", 0.1488, 0.2423, 0.3029]], "relaxed_in": "r²SCAN", "starting_structure": "a calculated one from the Alexandria database"}, "ground_state": {"method": "r²SCAN", "program": "dft", "energy_above_hull_meV_per_atom": 30, "magnetic_order": "none"}, "notes_on_the_results": {"notes": ["By Löwdin's projections, N's p orbital along the axis of Vzz holds 1.42 electrons, and the two across it 1.43 each on average. These counts move charge from anions to cations, so they compare only between sites with like neighbours, and to about 0.03 electron. In our tests an imbalance of under 0.2 electron followed the gradient poorly.", "At Ti1, Ti2 and Ti3, a coarser mesh of k-points may change the gradient by up to a quarter, or by 0.04 × 10²¹ V/m² where it is small.", "Where the asymmetry is near 1, Vzz's sign and axis say little."]}, "run_times": {"this_property": ["r²SCAN single point with electric field gradients, 2 runs (14 atoms): 11 s (540 k-points) and 15 s (1,188 k-points) on 16 vCPUs (AMD EPYC).", "r²SCAN single point (14 atoms, 540 k-points): 14 s on 16 vCPUs (AMD EPYC).", "Together these used 11 vCPU-minutes."]}}